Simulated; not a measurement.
{"formula": "C18H19NO2", "space_group": "P-1", "property": "refractive index and optical absorption", "method": {"name": "r²SCAN+rVV10 by independent particles, moved to HSE06's gap, without excitons, local fields, phonons or spin–orbit coupling", "program": "dft", "known_error": "In our tests on three crystals of molecules or rare-gas atoms the refractive index was 6 to 9% too high, partly because their relaxed cells are denser than the measured ones."}, "notes": ["Local fields, which are strong in a molecule or a molecular ion, would lower the index most along its bonds, and can halve the birefringence, though they hardly changed a carbonate's.", "The onsets rest on HSE06's gap, which is too narrow in such crystals, and leave out excitons, which lower a real edge and so take back much of that error, or reverse it. In our two tests, that gap lay 0.3 and 0.4 eV above the measured edge of absorption.", "Coordinates of k are in the reciprocal axes of the conventional cell.", "The remaining notes are on the crystal's structure and ground state.", "In a crystal of molecules, the gap in r²SCAN+rVV10 was typically 35 to 45% narrower than by G₀W₀ in our tests."], "structure": {"cell": {"a": 7.811, "b": 8.568, "c": 11.408, "alpha": 74.74, "beta": 77.29, "gamma": 89.54}, "sites": [["C", "2i", 0.0317, 0.2827, 0.1137], ["C", "2i", 0.0206, 0.7433, 0.4874], ["C", "2i", 0.04, 0.1176, 0.1235], ["C", "2i", 0.0998, 0.6235, 0.562], ["C", "2i", 0.1125, 0.9832, 0.8302], ["C", "2i", 0.1132, 0.8902, 0.4231], ["C", "2i", 0.1286, 0.6528, 0.8496], ["C", "2i", 0.1959, 0.71, 0.1412], ["C", "2i", 0.2696, 0.6509, 0.575], ["C", "2i", 0.2725, 0.919, 0.7934], ["C", "2i", 0.2814, 0.7536, 0.8019], ["C", "2i", 0.2839, 0.9166, 0.4335], ["C", "2i", 0.3534, 0.516, 0.6496], ["C", "2i", 0.3623, 0.798, 0.5099], ["C", "2i", 0.375, 0.6377, 0.1399], ["C", "2i", 0.3752, 0.5395, 0.2725], ["C", "2i", 0.4569, 0.6895, 0.7666], ["C", "2i", 0.4784, 0.2298, 0.9101], ["H", "2i", 0.0314, 0.5075, 0.6117], ["H", "2i", 0.0527, 0.9844, 0.3644], ["H", "2i", 0.112, 0.2776, 0.5221], ["H", "2i", 0.1071, 0.1121, 0.8214], ["H", "2i", 0.0903, 0.6158, 0.1686], ["H", "2i", 0.1509, 0.3603, 0.0791], ["H", "2i", 0.1353, 0.5238, 0.8589], ["H", "2i", 0.1657, 0.0678, 0.0959], ["H", "2i", 0.17, 0.7827, 0.2084], ["H", "2i", 0.1906, 0.788, 0.0497], ["H", "2i", 0.2612, 0.4536, 0.3084], ["H", "2i", 0.3546, 0.0304, 0.3806], ["H", "2i", 0.3505, 0.2778, 0.9009], ["H", "2i", 0.3912, 0.9968, 0.7565], ["H", "2i", 0.3702, 0.6202, 0.3326], ["H", "2i", 0.393, 0.5549, 0.0798], ["H", "2i", 0.4711, 0.171, 1.0085], ["H", "2i", 0.4969, 0.8172, 0.5158], ["H", "2i", 0.5029, 0.1384, 0.858], ["O", "2i", 0.3333, 0.3765, 0.6457], ["O", "2i", 0.4128, 0.2553, 0.212], ["N", "2i", 0.4689, 0.556, 0.7171]], "relaxed_in": "r²SCAN+rVV10", "starting_structure": "a measured one from the Crystallography Open Database"}, "values": {"refractive_index_at_long_wavelengths": 1.74, "electronic_permittivity": 3.04, "refractive_index_at_589_nm": 1.79, "refractive_index_at_589_nm_by_polarisation": {"at 13° from c": 1.64, "at 21° from a": 1.86, "at 25° from b": 1.86}, "birefringence_at_long_wavelengths": 0.209, "birefringence_at_589_nm": 0.228, "abbe_number": 22, "onset_of_direct_absorption_at_1_per_μm_eV": 4.17, "onset_above_band_gap_eV": 0.0, "onset_of_direct_absorption_at_10_per_μm_eV": 4.3, "direct_absorption_at_589_nm_per_μm": 0, "efficiency_of_an_ideal_solar_cell_0.5_μm_thick_by_direct_absorption_percent": 0.0}, "ground_state": {"method": "r²SCAN+rVV10", "program": "dft", "energy_above_hull_meV_per_atom": 152, "magnetic_order": "none"}, "notes_on_the_results": {"notes": ["Every transition is moved up by 0.79 eV, which makes the least direct gap 4.17 eV, as in HSE06. That is also its band gap.", "The transition across r²SCAN+rVV10's least direct gap, at the zone-boundary point k = (0.5, 0, 0), is weak: its Kane energy 2|p|²/m is 0.20 eV, as a mean over polarisations. The first transition at that point whose mean Kane energy is 1 eV or more lies 0.72 eV higher.", "Some polarisation reaches 1 per μm at 4.17 eV, and at 4.52 eV all of them do, a spread of 0.35 eV. The first polarisation lies at 37° from c and the last at 37° from c, 64° apart.", "Up to 11 eV, the mean ε₂, smoothed by 0.1 eV, has peaks of 3.4 at 4.9 eV, 4.4 at 6.0 eV, 0.66 at 7.7 eV and 0.76 at 8.5 eV.", "The remaining notes are on the crystal's structure and ground state.", "Its volume ends 6% smaller than in the measured structure from which it began. The calculation leaves out thermal and zero-point expansion."]}, "run_times": {"this_property": ["HSE06 single point with band energies (80 atoms, 12 k-points, bands at 7 k-points): 45 s on 32 vCPUs (Intel Xeon).", "r²SCAN+rVV10 single point with independent-particle optics (80 atoms, 30 k-points, 290 bands, k·p interpolation between the k-points): 77 s on 16 vCPUs (Intel Xeon).", "r²SCAN+rVV10 single point with independent-particle optics (80 atoms, 30 k-points, 1 k-point for the optics, 109 empty bands): 51 s on 16 vCPUs (Intel Xeon).", "Together these used 58 vCPU-minutes."]}}